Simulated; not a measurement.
{"formula": "C5H7N3OS2", "space_group": "P-1", "property": "effective masses", "method": {"name": "r²SCAN+rVV10 without spin–orbit coupling or phonons, as the bare bands' conductivity masses, averaged over each edge's carriers at 300 K", "program": "The DFT code and BoltzTraP2 26.3.1"}, "notes": ["A carrier's mass is the harmonic mean over directions.", "The distance to the next band is the least at one k-point, among the states within 0.1 eV of the edge.", "Coordinates of k are in the reciprocal axes of the conventional cell.", "The remaining notes are on the crystal's structure and ground state.", "In a crystal of molecules, the gap in r²SCAN+rVV10 was typically 35 to 45% narrower than by G₀W₀ in our tests."], "values": {"electron_mass_mₑ": 3.4, "electron_masses_by_direction_mₑ": {"at 30° from a": 1.8, "at 8° from [101]": 4.7, "at 7° from the normal to the ac plane": 8.8}, "electron_density_of_states_mass_mₑ": 3.3, "effective_density_of_conduction_states_at_300_K_per_cm3": 1.5e+20, "conduction_bottom_at": "zone-boundary point k = (0.5, −0.5, 0)", "distance_to_the_next_conduction_band_eV": 0.15, "hole_mass_mₑ": 3.4, "hole_masses_by_direction_mₑ": {"at 22° from [1−10]": 2.3, "at 4° from [110]": 2.9, "at 3° from the normal to the ab plane": 9.0}, "hole_density_of_states_mass_mₑ": 3.2, "effective_density_of_valence_states_at_300_K_per_cm3": 1.4e+20, "valence_top_at": "zone-boundary point k = (0.5, 0, −0.5)", "distance_to_the_next_valence_band_eV": 0.25}, "structure": {"cell": {"a": 4.999, "b": 7.795, "c": 9.741, "alpha": 89.07, "beta": 93.09, "gamma": 104.25}, "sites": [["C", "2i", 0.0688, 0.3295, 0.1286], ["C", "2i", 0.1313, 0.8324, 0.1141], ["C", "2i", 0.1553, 0.6681, 0.663], ["C", "2i", 0.2986, 0.2051, 0.5897], ["C", "2i", 0.4357, 0.1987, 0.4577], ["H", "2i", 0.0809, 0.8586, 0.2176], ["H", "2i", 0.0776, 0.1477, 0.574], ["H", "2i", 0.1982, 0.9591, 0.0612], ["H", "2i", 0.2365, 0.5947, 0.4708], ["H", "2i", 0.2924, 0.7599, 0.1193], ["H", "2i", 0.3408, 0.3389, 0.6311], ["H", "2i", 0.3812, 0.1232, 0.6649], ["O", "2i", 0.3402, 0.0923, 0.3655], ["N", "2i", 0.0882, 0.4438, 0.3364], ["N", "2i", 0.2176, 0.4423, 0.217], ["N", "2i", 0.3155, 0.6812, 0.5523], ["S", "2i", 0.1815, 0.3022, 0.9669], ["S", "2i", 0.2494, 0.7885, 0.8127]], "relaxed_in": "r²SCAN+rVV10", "starting_structure": "a measured one from the Crystallography Open Database"}, "ground_state": {"method": "r²SCAN+rVV10", "program": "dft", "energy_above_hull_meV_per_atom": 212, "magnetic_order": "none"}, "notes_on_the_results": {"notes": ["The remaining notes are on the crystal's structure and ground state.", "Its volume ends 7% smaller than in the measured structure from which it began. The calculation leaves out thermal and zero-point expansion."], "on_the_method": {"known_error": "We have no test on crystals of molecules or on bands as narrow as its electrons' and holes', whose masses depend strongly on the functional, and whose real carriers often hop as small polarons."}}, "run_times": {"this_property": ["r²SCAN+rVV10 single point with band energies, 4 runs (36 atoms, 30 k-points): from 8 s (bands at 85 k-points) to 19 s (bands at 320 k-points) on 16 vCPUs (AMD EPYC), summing to 57 s.", "BoltzTraP2, band interpolation and Boltzmann transport (36 atoms, 4 bands, 341 irreducible k-points): 3 s on 4 vCPUs (AMD EPYC).", "Together these used 15 vCPU-minutes."]}}